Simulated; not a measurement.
{"formula": "SrTiGe2O7", "space_group": "C2", "property": "spontaneous polarisation and its reversal", "method": {"name": "r²SCAN, by the Berry phase along a path from a relaxed non-polar structure, at 0 K", "program": "The DFT code, with our own scripts for that structure, the path, the branch and the barrier", "known_error": "No measurement tests this route's polarisation, but those of 22 ferroelectric phases were typically 28% from the measured ones in our tests."}, "notes": ["The polarisation by this route is the change from the reference, a non-polar structure halfway to the reversed crystal, on the one branch that the Berry phase follows over 7 points of a path from there to the crystal, which are interpolated and not relaxed. It is the charge that this route carries, and one that moves other atoms, or turns whole molecules, can give another size or the opposite sign.", "The reference was relaxed with its symmetry held, and is given with its own axes, origin and order of sites.", "The shifts of the crystal's sites run from the reference to the crystal, and are measured from the mean of the O atoms.", "The reference is the top of the path. Another route could be easier.", "The ideal field comes from the path's steepest slope of the energy against the polarisation, with the whole crystal turning over at once. Real crystals switch at far lower fields, by moving the walls between domains, if they don't break down first.", "Of three far references that were found, DFT was given only the one that a learned potential, PET-OMat, chose after relaxing each itself. No value here is the potential's.", "References were sought only in the crystal's primitive cell. An antipolar order that needs a larger cell wasn't tried, and could lie far lower, even below the crystal.", "The remaining notes are on the crystal's structure and ground state.", "In a wide-gap oxide of Ti, V, Nb, Ta, Mo or W, the gap in r²SCAN is typically 0 to 15% below the measured edge of absorption, by our tests."], "caution": "Some of these results are doubtful; see the notes after them.", "structure": {"cell": {"a": 7.033, "b": 8.495, "c": 4.776, "beta": 98.83}, "sites": [["Sr", "2a", 0, 0, 0], ["Ti", "2a", 0, 0.5842, 0], ["Ge", "4c", 0.2214, 0.2637, 0.4328], ["O", "2b", 0, 0.1758, 0.5], ["O", "4c", 0.1222, 0.7705, 0.2539], ["O", "4c", 0.166, 0.4348, 0.2293], ["O", "4c", 0.2027, 0.6168, 0.7837]], "relaxed_in": "r²SCAN", "starting_structure": "a calculated one from the Alexandria database"}, "values": {"spontaneous_polarisation_μC_per_cm2": null, "switching_barrier_upper_bound_meV_per_atom": 352, "polar_well_depth_upper_bound_meV_per_atom": null, "ideal_switching_field_upper_bound_MV_per_cm": 102, "polarisation_by_this_route_μC_per_cm2": 121, "its_components_along_the_axes_μC_per_cm2": {"b": -121}, "quanta_between_branches_μC_per_cm2": {"b": 96.6}, "shifts_along_the_polarisation_Å": {"Sr": 0.99, "Ti": 0.28, "Ge": 0.88, "O1": -0.5, "O2": 0.32, "O3": -0.07, "O4": 0.0}, "reference_band_gap_eV": 1.72, "reference_energy_above_the_crystal_meV_per_atom": 352, "reference_structure": {"space_group": "C2/m", "cell": {"a": 7.164, "b": 6.668, "c": 5.089, "beta": 94.46}, "sites": [["Sr", "2a", 0, 0, 0], ["Ti", "2b", 0, 0.5, 0], ["Ge", "4f", 0.25, 0.25, 0.5], ["O", "2c", 0, 0, 0.5], ["O", "4i", 0.3375, 0, 0.3309], ["O", "8j", 0.1514, 0.3092, 0.1861]]}}, "ground_state": {"method": "r²SCAN", "program": "dft", "energy_above_hull_meV_per_atom": 56, "magnetic_order": "none"}, "notes_on_the_results": {"notes": ["The polarisation is given as this route's and not as the crystal's, since a path with a barrier of over 300 meV per atom doesn't show that a field could reverse the crystal.", "The path has a gap at every point that was calculated.", "The reference lies so high that it says little of how firmly the crystal is polar, and no depth is given for the polar well.", "The search went on to far references, which take a large shear, or a shift of over 1.2 Å for some atom or 0.56 Å as a root mean square. Their paths' values are printed only for comparison, since a real crystal may well not switch by so long a route.", "A far one, in space group C222, lies 310 meV per atom above the crystal. Its unrelaxed path's barrier is 310 meV per atom, and it carries 24.5 μC/cm²."]}, "run_times": {"this_property": ["r²SCAN relaxation, 4 runs (11 atoms): from 11 s (96 k-points, 2 steps) to 20 s (72 k-points, 10 steps) on 4 vCPUs (AMD EPYC), summing to 65 s.", "r²SCAN single point, 2 runs (11 atoms): 23 s (320 k-points) and 23 s (288 k-points) on 4 vCPUs (AMD EPYC).", "r²SCAN single point with band energies, 4 runs (11 atoms): from 9 s (96 k-points, bands at 5 k-points) to 17 s (105 k-points, bands at 76 k-points) on 4 vCPUs (AMD EPYC), summing to 53 s.", "r²SCAN single point with Berry-phase polarisation, 16 runs (11 atoms, 7×7×7 k-mesh): 22 to 38 s each on 4 vCPUs (AMD EPYC), summing to 8.8 min.", "The learned potential PET-OMat, screening of polarisation-switching paths (11 atoms, 3 paths): 13 s on 4 vCPUs (Intel Xeon).", "Together these used 47 vCPU-minutes."]}}